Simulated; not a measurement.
{"formula": "AgF", "space_group": "Fm-3m", "property": "the optical frequencies, with the atoms that move in each", "method": {"name": "lattice dynamics at Γ, starting from the crystal as relaxed in LDA", "program": "our DFT code", "run_in": "LDA", "as_run": ["Our DFT code calculated the vibrations at Γ by perturbation theory in LDA, for the relaxed crystal."], "in_general": "The harmonic frequencies at the zone centre of the primitive cell are calculated in the ground state's own method and magnetic order, for a metal or an insulator. They leave out the longitudinal shift, anharmonicity and the rest of the zone, so they can't show that a crystal is stable. Against 15 or more crystals' measurements, r²SCAN's and HSE06's highest frequency was typically 2 or 3% off, more if soft. Our DFT code gives the force constants, or VASP the forces on displaced atoms, from which our own scripts take them. The scripts impose the crystal's symmetry and the acoustic sum rule, and find the modes."}, "notes": ["Our DFT code calculated the vibrations at Γ by perturbation theory in LDA, for the relaxed crystal."], "structure": {"cell": {"a": 4.79}, "sites": [["Ag", "4a", 0, 0, 0], ["F", "4b", 0.5, 0.5, 0.5]], "relaxed_in": "LDA", "starting_structure": "a measured one from the Crystallography Open Database"}, "values": {"lowest_optical_vibration_at_Γ_in_cm⁻¹": 211, "highest_vibration_at_Γ_without_the_longitudinal_shift_in_cm⁻¹": 211}, "notes_on_the_results": {"notes": ["Optical vibrations at Γ in cm⁻¹: 211 (×3). Its kinetic energy is 85% F and 15% Ag.", "Each element's frequency in cm⁻¹, if one of its atoms moved in every primitive cell, all in step, with the other atoms held, as a root mean square over sites and directions: Ag 82 and F 194. That leaves out the forces between an atom and its own copies, the nearest 3.4 Å away, so an atom that moved alone could be far faster. The root mean square of all the frequencies at Γ, with the three acoustic ones as zero, is 149 cm⁻¹."]}, "run_times": {"this_calculation": ["Our DFT code, LDA DFPT Γ-point phonons with their ground state (2 atoms, 19×19×19 k-mesh): 16 s on 4 vCPUs (Intel Xeon)."]}}